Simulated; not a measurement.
{"formula": "MnRu5Al6", "space_group": "Immm", "property": "Mössbauer parameters", "of": {"nucleus": "99Ru"}, "method": {"name": "r²SCAN", "program": "dft", "known_error": "In our tests its isomer shifts missed 11 measured ones by 0.06 mm/s on average, of a range of 1.9."}, "notes": ["The parameters are for atoms at rest. Velocities are for the γ ray of 89.4 keV. The coupling is eQVzz, for the excited level's tabulated quadrupole moment Q of +231 mb (Stone, IAEA, INDC(NDS)-0833, 2021). A site's number counts its element's sites in the structure's order.", "The hyperfine field rests on the calculated magnetic order, leaves out its orbital and dipolar parts, which can be as large, and isn't given as a value. In our tests on two oxides, with parallel spins, it was 0.9 and 2.9 times the measured one.", "The isomer shift is against Ru metal, from the density at the nucleus by a straight line that is fitted to the measured shifts of 11 sites. Four of those are complex ions, which we calculated in salts of our own choice. We haven't compared this nucleus's calculated couplings with measured ones.", "The gradients are those of the magnetic state, whose order, uneven filling of the orbitals or slight distortion can give a site a gradient or an asymmetry that the structure's symmetry forbids.", "Where the asymmetry is near 1, the signs and Vzz's axis say little.", "The remaining notes are on the crystal's structure and ground state.", "r²SCAN can give a metal moments that are too large, or that the real one lacks, and can choose the wrong order."], "structure": {"cell": {"a": 4.214, "b": 6.061, "c": 12.595}, "sites": [["Mn", "2a", 0, 0, 0], ["Ru", "2d", 0.5, 0, 0.5], ["Ru", "4i", 0, 0, 0.3305], ["Ru", "4j", 0.5, 0, 0.152], ["Al", "4h", 0, 0.2261, 0.5], ["Al", "8l", 0, 0.262, 0.1731]], "relaxed_in": "r²SCAN", "starting_structure": "a guess, made by putting other elements into another crystal's structure, and relaxing or resizing it with learned potentials"}, "values": {"sites": {"Ru1": {"isomer_shift_mm_per_s": -0.35, "quadrupole_coupling_mm_per_s": 0.58, "Vzz_1e21_V_per_m2": 7.45, "asymmetry": 0.09, "Vzz_axis": "along b", "contact_hyperfine_field_T": null}, "Ru2": {"isomer_shift_mm_per_s": -0.44, "quadrupole_coupling_mm_per_s": 0.06, "Vzz_1e21_V_per_m2": 0.82, "asymmetry": 0.1, "Vzz_axis": "at 86° to its shortest bond (to Al)", "contact_hyperfine_field_T": null}, "Ru3": {"isomer_shift_mm_per_s": -0.42, "quadrupole_coupling_mm_per_s": -0.13, "Vzz_1e21_V_per_m2": -1.73, "asymmetry": 0.88, "Vzz_axis": "along b", "contact_hyperfine_field_T": null}}, "mean_isomer_shift_mm_per_s": -0.41}, "ground_state": {"method": "r²SCAN", "program": "dft", "energy_above_hull_meV_per_atom": 0, "magnetic_order": "antiferromagnetic"}, "notes_on_the_results": {"notes": ["At Ru1 the calculation gives a contact hyperfine field of zero.", "At Ru2, a coarser mesh of k-points changes the quadrupole coupling by 0.01 mm/s.", "At Ru2 the calculation gives a contact hyperfine field of size 2.4 T.", "At Ru3, a coarser mesh of k-points changes the quadrupole coupling by 0.01 mm/s.", "At Ru3 the calculation gives a contact hyperfine field of zero.", "By Löwdin's projections, Ru1's d orbitals hold 7.69 electrons, and dxy + dx²−y² − (dxz + dyz)/2 − dz² is −0.08, with z along the axis of Vzz; Ru2's d orbitals hold 7.69 electrons, and dxy + dx²−y² − (dxz + dyz)/2 − dz² is −0.01, with z along the axis of Vzz; Ru3's d orbitals hold 7.65 electrons, and dxy + dx²−y² − (dxz + dyz)/2 − dz² is +0.03, with z along the axis of Vzz. These counts move charge from anions to cations, so they compare only between sites with like neighbours, and to about 0.03 electron. A positive imbalance makes Vzz more positive, but uneven p orbitals, which aren't counted, often outweigh it."]}, "run_times": {"this_property": ["r²SCAN single point with electric field gradients, 2 runs (24 atoms, spin-polarised): 40 s (256 k-points) and 75 s (576 k-points) on 16 vCPUs (AMD EPYC).", "r²SCAN single point (24 atoms, 256 k-points, spin-polarised): 53 s on 16 vCPUs (AMD EPYC).", "Together these used 45 vCPU-minutes."]}}